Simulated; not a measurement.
{"formula": "Ni3S4", "space_group": "Fd-3m", "property": "relaxed structure and ground state", "method": {"name": "r²SCANh", "program": "dft", "in_general": "The crystal is relaxed with density functional theory in a plane-wave PAW code, using r²SCANh, a hybrid of r²SCAN with a tenth of exact exchange, with spin. DFT starts from a learned potential's guess (PET-MAD or PET-OMat) where that lies near the starting structure, and from the starting structure too where the guess goes far. A few collinear magnetic orders are tried wherever a moment survives, and the relaxation keeps the starting symmetry unless such an order lowers it. All this is at 0 K, for perfectly ordered crystals, without zero-point energy, spin–orbit coupling, a Hubbard U or long-range dispersion forces. Here r²SCAN relaxes each crystal first and searches its magnetic orders. r²SCANh then relaxes it again on a coarser k-mesh, and its energy is corrected to the usual mesh by the change that r²SCAN shows between the two. That leaves an error of about 2 meV per atom in an insulator, and up to 20 in a metal. Where both functionals give a crystal no moments and a gap of over 0.15 eV, and r²SCAN shows that the coarser mesh displaces its structure, that is corrected in the same way.", "caveats": ["Elemental Ni's magnetic order and energy are in doubt, since its d orbitals have several states. In our tests in HSE06, a ferromagnet of lower symmetry lay 0.05 eV per atom below the cubic one that was compared."]}, "notes": ["r²SCANh began from r²SCAN's result, and ran on a coarser k-mesh. Its energy is corrected to the usual mesh by the change that r²SCAN shows between the two, which in a metal leaves it uncertain by 5 to 20 meV per atom.", "Elemental Ni's magnetic order and energy are in doubt, since its d orbitals have several states. In our tests in HSE06, a ferromagnet of lower symmetry lay 0.05 eV per atom below the cubic one that was compared."], "structure": {"origin_choice": 2, "cell": {"a": 9.55}, "sites": [["Ni", "8a", 0.125, 0.125, 0.125], ["Ni", "16d", 0.5, 0.5, 0.5], ["S", "32e", 0.2579, 0.2579, 0.2579]], "relaxed_in": "r²SCANh", "starting_structure": "a measured one from the Crystallography Open Database", "before_relaxation": {"space_group": "Fd-3m", "origin_choice": 2, "cell": {"a": 9.457}, "sites": [["Ni", "8a", 0.125, 0.125, 0.125], ["Ni", "16d", 0.5, 0.5, 0.5], ["S", "32e", 0.26, 0.26, 0.26]]}}, "values": {"volume_Å3_per_atom": 15.55, "density_g_per_cm3": 4.64, "formation_energy_eV_per_atom": -0.517, "band_gap_eV": 0.0, "magnetic_order": "ferrimagnetic", "net_spin_moment_μB_per_formula_unit": 0.0, "largest_atomic_spin_moment_μB": 1.27}, "measured": ["Measured at an unlisted temperature: a = 9.457 Å (Arkiv for Mineralogi och Geologi 24, 1, 1947; COD 9009863). Cells that old were often given in kX units, and so may be 0.2% too short. The relaxed volume is 3.0% larger. In the measured cell, the relaxed fractional coordinates put every atom within 0.04 Å of its measured place."], "notes_on_the_results": {"notes": ["Relaxed Ni₃S₄: space group Fd-3m, 14 atoms in the primitive cell, 15.55 Å³ per atom, 4.64 g/cm³", "Neighbours: Ni1 has 4 S at 2.20 Å [NiS₄ tetrahedron]. Ni2 has 6 S at 2.31 Å [NiS₆ octahedron, angles 86 to 94°]. S has 4 Ni (1 at 2.20 and 3 at 2.31 Å). The shortest Ni–Ni distance is 3.38 Å.", "Formation energy: −0.517 eV per atom, from ferromagnetic fcc Ni (space group Fm-3m) and orthorhombic S₈ (space group Fddd).", "Magnetism: ferrimagnetic, with no net moment. Spins are parallel out to 3.38 Å, and opposed in all of the Ni1–Ni2 pairs at 3.96 Å and in none of the Ni1–Ni1 pairs at 4.14 Å. The moments within atomic spheres, whose radii are about 0.4 of each atom's shortest bond and so grow with it, are Ni1 1.27, Ni2 −0.99, S 0.12 μB. This order is the lowest that a search in r²SCAN found from 11 collinear starts.", "r²SCAN had relaxed the crystal to 14.93 Å³ per atom.", "Band gap (r²SCANh): none, so it is a metal."]}, "run_times": {"this_calculation": ["r²SCAN single point, 14 runs: from 6 s (14 atoms, 4×4×4 k-mesh, spin-polarised) to 85 s (28 atoms, 108 k-points, spin-polarised, light settings) on 4 vCPUs, summing to 4.0 min.", "r²SCAN single point (28 atoms, 108 k-points, spin-polarised, light settings): 4 s on one H100 GPU.", "r²SCAN relaxation (14 atoms, 6×6×6 k-mesh, spin-polarised, 5 steps): 27 s on 4 vCPUs (Intel Xeon 6975P-C).", "r²SCAN single point, 5 runs (14 atoms, 6×6×6 k-mesh, spin-polarised, light settings): 28 s to 6.9 min each on 4 vCPUs, summing to 14 min.", "r²SCAN single point (14 atoms, 6×6×6 k-mesh, spin-polarised, light settings): 18 s on 16 vCPUs (AMD EPYC).", "r²SCAN+U single point (14 atoms, 4×4×4 k-mesh, spin-polarised): 65 s on 4 vCPUs (AMD EPYC 9R45).", "r²SCAN+U single point (28 atoms, 108 k-points, spin-polarised, light settings): 2.2 min on one H100 GPU.", "r²SCAN+U search for the lowest filling of the orbitals, 2 runs (14 atoms, 16 k-points, spin-polarised, light settings): 32 s to 4.5 min each on 4 vCPUs (Intel Xeon Platinum 8375C).", "r²SCAN+U single point, 24 runs (14 atoms): from 5 s (6×6×6 k-mesh, light settings) to 2.9 min (6×6×6 k-mesh, spin-polarised, light settings) on 4 vCPUs, summing to 23 min.", "r²SCAN+U single point (28 atoms, 108 k-points, spin-polarised, light settings): 39 s on 16 vCPUs (AMD EPYC).", "r²SCAN+U single point, with its SCF unconverged (28 atoms, 108 k-points, spin-polarised, light settings): 39 min on 4 vCPUs (Intel Xeon 6975P-C).", "r²SCANh single point, 4 runs (14 atoms, 4×4×4 k-mesh, spin-polarised): 1.8 to 4.9 min each on 16 vCPUs, summing to 11 min.", "PBEsol+U single point, 7 runs (14 atoms, 16 k-points, spin-polarised): 4 to 24 s each on 4 vCPUs, summing to 1.8 min.", "PBEsol+U search for the lowest filling of the orbitals (14 atoms, 16 k-points, spin-polarised, light settings): 5 s on 4 vCPUs (Intel Xeon 6975P-C).", "PBEsol+U single point (14 atoms, 16 k-points, spin-polarised): 2.5 min on 4 vCPUs (AMD EPYC 7571).", "r²SCANh relaxation, 2 runs (14 atoms, 4×4×4 k-mesh, spin-polarised, 4 steps): 3.4 to 3.8 min each on 16 vCPUs (AMD EPYC).", "Together these used 11 vCPU-hours and 2.3 min of an H100."]}}